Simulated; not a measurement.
{"formula": "MnSeF", "space_group": "P3m1", "property": "phonon spectrum", "method": {"name": "harmonic phonons by finite displacements in r²SCAN+rVV10", "program": "Our DFT code for the forces and phonopy 4.13 for the interpolation, with our own scripts for the force constants and sums", "known_error": "In our tests of r²SCAN, 11 of 136 crystals with a measured structure had an imaginary mode, and in 7 crystals whose lowest mode was at 20i to 73i cm⁻¹, VASP's lay within 9 cm⁻¹ of it."}, "notes": ["The force constants are from frozen waves at 4 distinct wavevectors, on a superlattice that is at least 6 Å across. The softest waves were calculated again with more k-points.", "The electrons are smeared by 0.15 eV, which weakens any anomaly that comes from the Fermi surface.", "The zone's boundary is listed only where a wave doubles the cell.", "The k-points can move a metal's low modes far: in our tests a denser mesh raised one by half in one metal, and made a large imaginary one real in another.", "A negative frequency is an imaginary one.", "The remaining notes are on the crystal's structure and ground state.", "Without a U, r²SCAN+rVV10 can turn an insulating oxide or halide with moments into a metal.", "r²SCAN+rVV10 can give a metal moments that are too large, or that the real one lacks, and can choose the wrong order.", "r²SCAN's large moments on Mn made several metals' volumes over 5% too large in our tests."], "caution": "Some of these results are doubtful; see the notes after them.", "structure": {"cell": {"a": 3.376, "c": 5.306}, "sites": [["Mn", "1a", 0, 0, 0], ["Se", "1b", "1/3", "2/3", 0.2966], ["F", "1c", "2/3", "1/3", 0.8244]], "relaxed_in": "r²SCAN+rVV10", "starting_structure": "a calculated one from the Alexandria database"}, "values": {"has_imaginary_modes": true, "most_imaginary_frequency_cm-1": -18, "most_imaginary_at": "M", "highest_frequency_cm-1": 319, "optical_frequencies_at_gamma_cm-1": [150, 150, 213, 213, 233, 313], "frequencies_at_zone_boundary_cm-1": {"M": [-18, 88, 129, 142, 174, 222, 222, 237, 319], "A": [24, 24, 54, 143, 143, 216, 216, 223, 319], "L": [39, 81, 118, 149, 173, 220, 227, 233, 316]}, "dispersion_cm-1": {"(ζ, 0, 0)": {"ζ = 0": [0, 0, 0, 150, 150, 213, 213, 233, 313], "ζ = 1/8*": [-16, 7, 55, 153, 163, 213, 213, 237, 310], "ζ = 1/4*": [-25, 41, 96, 154, 189, 203, 214, 244, 307], "ζ = 7/24*": [-26, 52, 107, 153, 195, 200, 215, 244, 308], "ζ = 3/8*": [-23, 72, 121, 148, 184, 212, 219, 242, 314], "ζ = 1/2": [-18, 88, 129, 142, 174, 222, 222, 237, 319]}, "(ζ, ζ, 0)": {"ζ = 0": [0, 0, 0, 150, 150, 213, 213, 233, 313], "ζ = 1/8*": [-28, 42, 83, 160, 177, 204, 215, 242, 306], "ζ = 1/6*": [-25, 63, 99, 166, 187, 196, 219, 245, 306], "ζ = 1/4*": [31, 100, 116, 173, 183, 197, 224, 245, 307], "ζ = 1/3*": [41, 115, 123, 169, 196, 200, 210, 252, 304], "ζ = 1/2": [-18, 88, 129, 142, 174, 222, 222, 237, 319]}, "(0, 0, ζ)": {"ζ = 0": [0, 0, 0, 150, 150, 213, 213, 233, 313], "ζ = 1/8*": [9, 9, 20, 149, 149, 214, 214, 232, 314], "ζ = 1/4*": [17, 17, 37, 146, 146, 215, 215, 229, 316], "ζ = 3/8*": [22, 22, 49, 144, 144, 216, 216, 225, 318], "ζ = 1/2": [24, 24, 54, 143, 143, 216, 216, 223, 319]}}, "density_of_states": {"bin_width_cm-1": 20, "percent_of_modes": [2, 6, 6, 4, 5, 7, 2, 7, 9, 9, 14, 8, 8, 0, 0, 11], "percent_imaginary": 2.4}, "mean_frequency_cm-1": null, "zero_point_energy_meV_per_atom": null, "vibrational_entropy_J_per_K_mol_atoms": null, "isochoric_heat_capacity_J_per_K_mol_atoms": null}, "ground_state": {"method": "r²SCAN+rVV10", "program": "our DFT code", "energy_above_hull_meV_per_atom": 226, "magnetic_order": "ferromagnetic", "kind_of_order_is_decided_in_this_method": false}, "notes_on_the_results": {"notes": ["There are imaginary modes at 1 of the 4 wavevectors that were calculated. The lowest calculated mode is 18i cm⁻¹ at M. It has 77% of its kinetic energy on Se and 14% on F, and moves the atoms mostly perpendicular to c. Se moves furthest. So in r²SCAN the crystal would distort at 0 K, but that functional can invent such a mode in a magnetic metal. In our test it gave a stable ferromagnet (hcp Co) a mode of about 250i cm⁻¹ in two codes, where PBEsol has a real one at 266 cm⁻¹. The interpolation between the waves goes down to 28i cm⁻¹, which may be its own error.", "The sums over the modes don't count as values, since they need every mode to be real. With every imaginary mode, which is 2.4% of all, taken as a real one of the same size, the sums over the zone give a mean frequency of 168 cm⁻¹, a zero-point energy of 31.3 meV per atom, and at 298 K an entropy of 36.3 and a heat capacity of 23.3 J/(K·mol of atoms). The lowest gap in the spectrum runs from 129 to 142 cm⁻¹.", "The forces are those of its calculated ferromagnetic order at 0 K.", "The dispersion's lines are in the reciprocal axes of the conventional cell, and run from Γ up to the wave that doubles the primitive cell. A point with * is interpolated, which is least sure for the lowest branches, and can make a real mode imaginary. On a superlattice under 10 Å across, a low mode with * can be off by half or more, as one was in our test of HfVGe. A mode with * that lies below the lowest calculated one may be the interpolation's own error. Here the interpolation may well make the lowest modes too soft.", "The remaining notes are on the crystal's structure and ground state.", "The magnetic order is undecided, since the lowest states are too close to rank with confidence.", "The Mn ions lie on a symmetry axis and, by a rough count from the net moment, may have their d level partly filled, and no run started from a Jahn–Teller distortion that alternates from ion to ion. So r²SCAN+rVV10 could have missed a gap that needs such a distortion, or an order of the orbitals or charges."]}, "run_times": {"this_property": ["Our DFT code, r²SCAN+rVV10 single point, 32 runs (spin-polarised): from 23 s (3 atoms, 3,240 k-points) to 2.9 min (6 atoms, 3,456 k-points) on 16 vCPUs (AMD EPYC), summing to 37 min.", "phonopy, phonon spectrum and thermal properties from given force constants (3 atoms): 2 s on 4 vCPUs (AMD EPYC).", "phonopy, phonon density of states from given force constants (3 atoms): 2 s on 4 vCPUs (AMD EPYC).", "phonopy, phonon dispersion from given force constants (3 atoms): 1 s on 4 vCPUs (AMD EPYC).", "Together these used 10 vCPU-hours."]}}